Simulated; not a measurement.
{"formula": "Zr5InBi3", "space_group": "P6_3/mcm", "property": "orbital make-up of the electronic states", "method": {"name": "r²SCAN, with Löwdin's projections of the states", "program": "our DFT code", "known_error": "In our tests on 61 crystals, our DFT code and VASP agreed within 0.05 eV on a centre and 1 point on a share nine times in ten, but another choice of orbitals often changes a share by 10 to 60% of itself, and typically moves a centre by 0.1 eV, or by 0.3 for an early metal's d and 0.7 for a metal's p."}, "notes": ["Our DFT code projects the states on free atoms' orbitals, made orthogonal by Löwdin's method, and our own script averages over energy, so counts and shares are approximate.", "A shell's centre is the mean energy of the middle 80% of its filled states, over all its element's atoms, and its marks are the means around their 10% and 90% points. Its count includes its share of the bonds, so a formally empty shell has one too.", "Energies are from the Fermi level, and states are counted down to −17 eV. A shell may have gaps between its marks, so its centre is a mean and needn't be a level. Weight in a distant band can pull a mark far out, and the centre too.", "Densities of states are of both spins, and are converged to about 5%, except beside narrow peaks and in dips. Those at the Fermi level are averaged over about 0.1 eV, so beside a steep edge they take in its tail.", "The rest of the states lies in shells that aren't named, such as most elements' outer s, or in no orbital, as between the atoms. Most metals' empty p shells aren't projected on, so their neighbours' counts and shares take in part of that weight.", "These states are calculated without spin–orbit coupling, which would split Bi 6p and In 5p."], "structure": {"cell": {"a": 8.961, "c": 5.986}, "sites": [["Zr", "4d", "1/3", "2/3", 0], ["Zr", "6g", 0.2791, 0, 0.25], ["In", "2b", 0, 0, 0], ["Bi", "6g", 0.6156, 0, 0.25]], "relaxed_in": "r²SCAN", "starting_structure": "a calculated one from the Open Quantum Materials Database"}, "values": {"filled_shells": {"Zr 4d": {"electrons_per_atom": 3.2, "centre_eV": -2.04, "lower_mark_eV": -5.6, "upper_mark_eV": -0.5}, "In 5s": {"electrons_per_atom": 1.1, "centre_eV": -6.38, "lower_mark_eV": -7.9, "upper_mark_eV": -3.5}, "In 5p": {"electrons_per_atom": 2.3, "centre_eV": -2.91, "lower_mark_eV": null, "upper_mark_eV": -0.8}, "Bi 6s": {"electrons_per_atom": 1.6, "centre_eV": -11.92, "lower_mark_eV": -12.5, "upper_mark_eV": -9.7}, "Bi 6p": {"electrons_per_atom": 3.5, "centre_eV": -3.73, "lower_mark_eV": -5.4, "upper_mark_eV": -2.1}}, "states_at_the_fermi_level_per_eV_per_atom": 0.41, "mean_states_per_eV_per_atom_in_ranges_from_the_fermi_level": {"−1.5 to 0 eV": 0.7, "−0.3 to 0 eV": 0.39, "0 to 0.3 eV": 0.57, "0 to 1.5 eV": 0.79}, "shares_at_the_fermi_level_percent": {"Zr 4d": 81, "Bi 6p": 8, "In 5p": 3, "Bi 6s": 1, "the rest": 7}, "states_at_the_fermi_level_per_eV_per_atom_of_its_element": {"Zr 4d": 0.6, "In 5s": 0.016, "In 5p": 0.13, "Bi 6s": 0.013, "Bi 6p": 0.093}}, "ground_state": {"method": "r²SCAN", "program": "our DFT code", "energy_above_hull_meV_per_atom": 0, "magnetic_order": "none"}, "notes_on_the_results": {"notes": ["Part of In 5p lies far down, among the s bands, which pull its lower mark down to −7.5 eV, so that isn't given as a value.", "Within 1.5 eV of the Fermi level the density of states, per eV and atom and averaged over about 0.1 eV, is highest (1.33) at the upper end of that range. Within 1.5 eV of the Fermi level it is lowest (0.36) at −0.25 eV.", "The remaining notes are on the crystal's structure and ground state.", "Spin–orbit coupling takes the ground state's density of states at the Fermi level from 0.41 to 0.31 per eV per atom."]}, "run_times": {"this_property": ["Our DFT code, r²SCAN single point with density of states (18 atoms, 150 k-points, 891-point k-mesh for the density of states): 41 s on 16 vCPUs (AMD EPYC)."]}}